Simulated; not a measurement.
{"material": "amorphous Si₈₃La₁₇ oxynitride with 47% N", "nominal_atomic_percent": {"La": 6.67, "N": 28.57, "O": 32.22, "Si": 32.54}, "how_its_cells_were_made": "The learned potential PET-MAD-S 1.6 cooled 6 melts of about 100 atoms (starting temperature 3800 to 4200 K) at 84 to 91 K/ps, with its pressure corrected to DFT's, to 45% of their starting temperature, and then to 300 K in a few ps. VASP, in r²SCAN+rVV10 without spin, then relaxed each glass's atoms and volume at 0 K. Springs kept the hot anions from pairing. So fast a quench leaves more disorder than a real glass has, and the composition may really crystallise or unmix.", "cell": "Number 4 of 6. One cell's values scatter about the glass's.", "atoms_in_the_cell": {"La": 7, "N": 29, "O": 33, "Si": 33}, "structure": {"method": "A learned potential's quench, last relaxed in r²SCAN+rVV10 by our DFT code.", "cubic_cell_side_angstrom": 11.124, "positions_angstrom": {"La": [[9.36, 2.8, 3.28], [0.78, 2.03, 6.04], [2.98, 9.97, 8.21], [1.03, 6.02, 4.0], [6.91, 3.68, 6.38], [5.07, 9.61, 4.97], [9.2, 10.83, 11.1]], "N": [[11.04, 5.6, 7.91], [0.4, 1.54, 3.78], [7.26, 10.38, 4.45], [2.31, 0.91, 1.42], [5.12, 4.24, 1.82], [9.49, 4.18, 9.85], [6.99, 2.37, 2.61], [11.07, 9.18, 4.28], [4.75, 1.91, 0.16], [0.46, 10.47, 1.84], [2.6, 8.04, 4.71], [4.51, 7.95, 6.67], [7.25, 0.1, 7.1], [2.11, 9.99, 10.48], [7.09, 0.5, 0.29], [8.91, 1.42, 8.88], [7.33, 4.74, 3.88], [9.64, 11.07, 6.23], [7.86, 7.73, 4.45], [0.39, 8.2, 8.97], [0.25, 2.96, 8.79], [9.83, 8.33, 6.73], [7.11, 3.23, 11.09], [1.18, 5.58, 10.05], [0.41, 5.52, 1.74], [8.84, 5.92, 5.91], [8.96, 9.51, 2.33], [7.34, 5.93, 10.71], [9.33, 9.97, 8.89]], "O": [[3.5, 5.63, 5.36], [7.43, 8.65, 11.11], [11.01, 4.42, 5.35], [6.32, 8.85, 2.43], [2.74, 3.08, 5.68], [2.5, 1.91, 10.02], [5.29, 0.12, 9.18], [2.64, 7.6, 9.34], [5.06, 10.03, 0.32], [5.1, 3.55, 4.45], [1.1, 9.87, 6.24], [8.97, 4.63, 1.3], [5.25, 7.35, 0.48], [5.91, 5.56, 7.0], [2.7, 3.52, 0.91], [2.32, 10.65, 3.9], [1.97, 6.8, 7.03], [2.84, 4.38, 3.36], [4.57, 11.01, 6.73], [8.97, 7.38, 9.24], [1.39, 0.66, 8.05], [9.64, 6.12, 3.29], [0.32, 0.79, 10.6], [1.21, 7.73, 0.53], [9.48, 7.12, 0.7], [2.93, 5.99, 1.28], [5.53, 7.13, 9.08], [8.17, 1.87, 5.12], [9.35, 3.61, 7.21], [4.94, 4.79, 10.41], [5.61, 2.25, 7.53], [9.15, 1.78, 1.23], [7.14, 7.92, 7.11]], "Si": [[1.55, 8.46, 10.25], [9.61, 2.86, 8.72], [8.22, 4.47, 10.94], [8.26, 6.04, 4.24], [8.02, 0.3, 5.53], [3.47, 4.58, 1.85], [10.48, 9.68, 2.78], [5.98, 8.77, 0.81], [3.6, 4.08, 4.82], [8.81, 0.08, 7.9], [1.24, 6.71, 8.53], [3.22, 7.1, 6.02], [7.51, 1.92, 1.09], [5.56, 0.39, 10.82], [10.55, 9.66, 5.94], [1.45, 6.1, 0.55], [11.12, 4.62, 9.33], [9.92, 5.89, 1.67], [5.67, 6.26, 10.44], [1.63, 9.39, 4.71], [1.38, 0.57, 2.87], [7.69, 9.14, 3.38], [1.07, 1.58, 9.34], [5.76, 7.08, 7.47], [6.18, 3.74, 3.12], [5.47, 3.52, 0.23], [10.12, 5.0, 6.62], [8.3, 7.31, 10.7], [5.73, 0.68, 7.65], [1.36, 10.99, 0.44], [9.91, 8.49, 8.49], [8.39, 7.59, 6.14], [3.07, 2.04, 0.4]]}}, "density": {"method": "The volume that VASP's r²SCAN+rVV10 gave after the learned potential's quench.", "known_error": "It was 4% from the measured density (root mean square) in 45 oxide glasses and dense films.", "g_per_cm3": 3.42}, "thermal_conductivity": {"method": "Calculated by the harmonic theory of Allen and Feldman, in r²SCAN+rVV10 without spin, by our plane-wave PAW DFT code. That relaxed the cell's atoms again at its volume, to 0.003 eV/Å, and found its force constants by perturbation theory, at 500 eV and Γ. They were interpolated to 4×4×4 wavevectors, with the long-ranged forces of the Born charges. A mode's diffusivity sums its couplings to the others by the heat flux, and we gave that sum's delta function a Gaussian's standard deviation of 1.5 meV, which is four spacings of the lower half of the modes. The modes have Bose–Einstein statistics, and the structure is frozen at every temperature. Anharmonicity, the long free paths of sound waves, any electrons' heat and a film's interfaces are left out.", "known_error": "It usually reads low, and it failed its check on films. For about 55 bulk oxide glasses at room temperature, it gave a median 0.8 of the measured value, and 0.65 to 1.1 for eight in ten. About a quarter of those were measured as diffusivities, which we multiplied by our own heat capacities. For 19 oxide and nitride films the median was 0.8 too, but that range was 0.5 to 1.6, and it predicted the changes between one laboratory's films no better than assuming none. In–Zn and In–Ga–Zn oxides read 0.45 to 0.75, and no oxide of Hf or Zr could be checked. Other temperatures are nearly unchecked, and the cold values can be much lower still, as Si₃N₄'s was at 100 K.", "at_300_k_w_per_m_k": 0.803, "along_x_y_and_z_at_300_k_w_per_m_k": [0.702, 0.809, 0.898], "by_temperature_w_per_m_k": {"100 K": 0.346, "150 K": 0.514, "200 K": 0.639, "250 K": 0.732, "300 K": 0.803, "400 K": 0.899, "500 K": 0.959, "600 K": 0.997}}, "dielectric_response": {"method": "Perturbation theory in r²SCAN+rVV10 by our DFT code, on a shifted 2×2×2 mesh, with the ions' part from the harmonic modes at Γ. One soft mode can dominate that part in a cell.", "known_error": "These weren't themselves checked against measurements. In 356 oxide cells both constants were a median 2% above those of a method in VASP, whose static constant erred by about 25% against measured oxides. That one was 1.6 to 1.8 times too high for five of nine films with much La or Zr, and only 0.4 to 0.6 of the four highest measured constants, those of Nb₂O₅, SrTa₂O₆, LaLuO₃ and a bismuth borate.", "electronic_dielectric_constant": 3.33, "static_dielectric_constant": 9.12, "mean_born_charges_e": {"La": 3.94, "N": -2.32, "O": -1.97, "Si": 3.18}}, "run_times": ["r²SCAN+rVV10 relaxation, perturbation theory with a field and Allen–Feldman sums in our DFT code (102 atoms): 470 s on 16 vCPUs (AMD EPYC)."]}